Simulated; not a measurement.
{"formula": "Ag2HgSiSe4", "space_group": "I-42m", "property": "Pockels effect", "method": {"name": "r²SCAN perturbation theory for χ⁽²⁾, the Raman tensors and the Born charges, and r²SCAN+rVV10 finite displacements for the vibrations at Γ, in a clamped cell at 0 K and at low optical frequency", "program": "The DFT code, with our own scripts for combining those by Veithen, Gonze and Ghosez's formula", "known_error": "The error of these figures isn't known, since our tests against measurement counted no such run."}, "notes": ["A direction in square brackets is a lattice vector's.", "The values leave out spin–orbit coupling.", "The remaining notes are on the crystal's structure and ground state.", "The ground state's two gaps alone don't show whether spin–orbit coupling has inverted the bands.", "r²SCAN+rVV10 puts Cu's and Ag's filled d levels too high, so such a compound's gap is typically 0.6 to 1.1 eV too narrow, and can close."], "caution": "Some of these results are doubtful; see the notes after them.", "values": {"largest_r_pm_per_V": null, "largest_n3r_pm_per_V": null, "largest_n3r_over_the_permittivity_along_the_field_pm_per_V": null}, "structure": {"cell": {"a": 5.827, "c": 11.976}, "sites": [["Ag", "4d", 0, 0.5, 0.25], ["Hg", "2a", 0, 0, 0], ["Si", "2b", 0, 0, 0.5], ["Se", "8i", 0.22, 0.22, 0.3834]], "relaxed_in": "r²SCAN+rVV10", "starting_structure": "a calculated one, made by putting other elements into a structure from the Materials Project or the Crystallography Open Database and relaxing it with the learned potential PET-OMat"}, "ground_state": {"method": "r²SCAN+rVV10", "program": "dft", "energy_above_hull_meV_per_atom": 29, "magnetic_order": "none"}, "notes_on_the_results": {"notes": ["This run failed a check, so its figures are only in these notes, as calculated, and aren't given as values. In r²SCAN+rVV10 the least direct gap is only 0.38 eV, which is too small for us to rely on a response of third order. The program's own bound on the numerical error of its third-order response, in r²SCAN, stayed over a quarter of the largest entry on the meshes that were tried. The response to a field didn't converge with the k-points. The DFT code puts the error of ε∞ at 1.8. A polar vibration, at 8 cm⁻¹, is too near zero to tell whether the crystal would distort, since for such a vibration a real frequency under 20 cm⁻¹ can't be told from an imaginary one. That vibration's kinetic energy is 42% Hg, 36% Ag and 22% Se.", "The electrons' response keeps r²SCAN's own gap, which is about 0.4 eV on its k-mesh, though a mesh can miss the band edges. The cell is clamped, as above its acoustic resonances, so the part that a piezoelectric strain adds is left out.", "r in pm/V, with its electrons' and its ions' parts in brackets, and x, y and z along a, b and c: r₆₃ = +7.92 (+2.34, +5.58), r₄₁ = −0.76 (+2.71, −3.47), and symmetry gives the rest.", "The largest coefficient for any polarisation of the light and direction of the field is 7.92 pm/V, for light polarised along [110] and a field along c. The clamped permittivity along that field is 11.1.", "Of that coefficient, taken as positive, the electrons give +2.34 pm/V and the ions +5.58. The ions' largest parts come from the vibrations at 41 cm⁻¹ (+4.21 pm/V, with its kinetic energy 65% on Hg and 20% on Se) and 126 cm⁻¹ (+1.68 pm/V, with 63% on Ag and 33% on Se).", "The electrons' refractive index n at low frequency is 3.105 for light polarised across c and 2.884 along it. A field E changes the refractive index n by −n³rE/2.", "The product n³r reaches 237 pm/V, for about the same light and field as r.", "The ratio of n³r to the clamped permittivity along the field reaches 21.3 pm/V, for about the same light and field as r.", "The k-points, the basis and the real-space grids leave an error of up to about 355% of the largest entry of χ⁽²⁾ or of the Raman tensors. That is the program's own bound, whose part from the k-points was 2 to 25 times the true error in our tests."]}, "run_times": {"this_property": ["r²SCAN DFPT Raman tensors and χ⁽²⁾ with their ground state, 3 runs (8 atoms): from 12 min (4×4×4 k-mesh, 6×6×6 k-mesh for the field's response in a reduced basis) to 61 min (7×7×7 k-mesh, 1,200-point k-mesh for the field's response in a reduced basis) on 16 vCPUs, summing to 2.1 h.", "r²SCAN+rVV10 finite-difference Γ-point phonons with their ground state, 2 runs (8 atoms): 2.5 min (200 k-points) and 5.7 min (800 k-points) on 16 vCPUs (Intel Xeon).", "r²SCAN DFPT permittivity and Born charges with their ground state (8 atoms, 200 k-points, 800-point k-mesh for the field's response in a reduced basis): 6.2 min on 16 vCPUs (AMD EPYC).", "r²SCAN DFPT permittivity and Born charges with their ground state (8 atoms, 800 k-points, 1,920-point k-mesh for the field's response in a reduced basis): 24 min on 32 vCPUs (Intel Xeon).", "Together these used 49 vCPU-hours."]}}